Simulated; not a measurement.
{"formula": "Tl2CuI2Cl2", "space_group": "I4/mmm", "property": "magnetic ground state among collinear orders", "method": {"name": "r²SCAN+rVV10", "program": "dft", "known_error": "On oxides and halides that come out as metals without a U in our tests, it told rightly whether a magnet has a net moment or is an antiferromagnet in 25 of 44, and gave moments to 32 of 38 that have no magnetic order. Its competing phases and elements may have used any of our builds. Put on one zero, their energies agreed within 0.13 meV per atom in nine of ten, but about one magnetic run in fifty ended in another state."}, "notes": ["The moments are spins alone, and a site's is that within a sphere whose radius is about 0.4 of its atom's shortest bond.", "The values with spin–orbit coupling rest on a further run, with no atom moved and the spins started along c. All the others leave it out.", "r²SCAN binds monovalent Cu in halides too weakly against divalent Cu and the metal, by 0.3 to 0.5 eV for each Cu atom in our tests against measurement. So it makes the real CuCl, CuBr and CuI unstable, and halides with less Cu too stable.", "Without a U, r²SCAN+rVV10 can turn an insulating oxide or halide with moments into a metal.", "r²SCAN+rVV10 can give a metal moments that are too large, or that the real one lacks, and can choose the wrong order."], "caution": "Some of these results are doubtful; see the notes after them.", "structure": {"cell": {"a": 4.943, "c": 16.773}, "sites": [["Tl", "4e", 0, 0, 0.3712], ["Cu", "2a", 0, 0, 0], ["I", "4e", 0, 0, 0.1627], ["Cl", "4c", 0, 0.5, 0]], "relaxed_in": "r²SCAN+rVV10", "starting_structure": "a calculated one from the Alexandria database"}, "values": {"magnetic_order": "ferromagnetic", "kind_of_order_is_decided_in_this_method": false, "net_moment_μB_per_formula_unit": 0.99, "magnetisation_T": 0.056, "site_moments_μB": {"Cu": 0.47, "I": 0.09, "Cl": 0.09}, "spin_polarisation_at_fermi_level_percent": -51, "whole_band_gap_of_the_insulating_spin_eV": 2.9, "with_spin_orbit": {"sizes_of_spin_moments_μB": {"Cu": 0.46}, "net_spin_moment_μB_per_formula_unit": 0.94}, "without_it_on_the_same_k_points": {"sizes_of_spin_moments_μB": {"Cu": 0.48}, "net_spin_moment_μB_per_formula_unit": 1.0}, "list_of_orders": [{"order": "spins opposed in 1/4 of the Cu–Cu pairs at 4.94 Å and 1/4 at 9.10 Å", "energy_meV_per_magnetic_atom": -0.8}, {"order": "parallel spins", "energy_meV_per_magnetic_atom": 0}, {"order": "spins opposed in none of the Cu–Cu pairs at 4.94 Å and all at 9.10 Å", "energy_meV_per_magnetic_atom": 1.1}, {"order": "spins opposed in half of the Cu–Cu pairs at 4.94 Å and half at 9.10 Å (0.3 μB on Cu)", "energy_meV_per_magnetic_atom": 25}, {"order": "spins opposed in all of the Cu–Cu pairs at 4.94 Å and half at 9.10 Å (0.2 μB on Cu)", "energy_meV_per_magnetic_atom": 42}]}, "ground_state": {"method": "r²SCAN+rVV10", "program": "dft", "energy_above_hull_meV_per_atom": 7}, "notes_on_the_results": {"notes": ["By their coarse meshes of k-points, the list's energies can be several meV off.", "The polarisation is averaged over about 0.1 eV, and is negative since it favours the minority spin.", "The magnetic order is undecided, since the lowest states are too close to rank with confidence. One of them has opposed spins and no net moment, and the values are for another. The pairs that Cl bridges at over 140° are Cu–Cl–Cu at 4.94 Å (180°).", "No state is clearly lower than this one, of those found from six collinear starts. The list's distances and energies, per Cu, are from rougher runs with fewer k-points, on the structure relaxed from parallel spins. With the two compared states relaxed and with the full k-points, the best other state lies 0.2 meV per Cu lower. That is so slight that parallel spins are shown by convention. The list leaves out the state without moments, which lies at +36.", "The Cu ions lie on a symmetry axis and, by a rough count from the net moment, may have their d level partly filled, and no run started from a Jahn–Teller distortion that alternates from ion to ion. So r²SCAN+rVV10 could have missed a gap that needs such a distortion, or an order of the orbitals or charges.", "It is a half-metal, with its gap in the majority spin. The polarisation's average reaches an edge of that gap, so the polarisation isn't a half-metal's 100% in the other spin, and the crystal may only be near one.", "Spin–orbit coupling takes the ground state's density of states at the Fermi level from 0.17 to 0.26 per eV per atom."]}}